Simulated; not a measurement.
{"formula": "LiSrAlF6", "space_group": "P-31c", "property": "the elastic constants, and the bulk, shear and Young's moduli", "method": {"name": "small strains, starting from the crystal as relaxed in MS2", "program": "VASP 6.6.1", "run_in": "MS2", "as_run": ["VASP strained the relaxed crystal, in MS2."], "in_general": "The cell is strained slightly along each independent direction, its atoms are relaxed, and the elastic constants are read from the stresses, in the ground state's own method and magnetic order. The moduli are Hill's means for a dense polycrystal at 0 K. They say how a perfect crystal gives at first, and nothing of when it yields or breaks. Our DFT code, VASP or ABINIT gives the forces and stresses, and our own scripts fit the constants to them. Outside our DFT code they also relax the atoms, and they correct VASP's stress for its cutoff."}, "notes": ["VASP strained the relaxed crystal, in MS2."], "structure": {"cell": {"a": 5.068, "c": 10.286}, "sites": [["Li", "2c", "1/3", "2/3", 0.25], ["Sr", "2b", 0, 0, 0], ["Al", "2d", "2/3", "1/3", 0.25], ["F", "12i", 0.0291, 0.3864, 0.649]], "relaxed_in": "MS2", "starting_structure": "a calculated one from the Materials Project"}, "values": {"bulk_modulus_in_GPa": 67, "shear_modulus_in_GPa": 33, "Young's_modulus_in_GPa": 84}, "notes_on_the_results": {"notes": ["Elastic constants in GPa (atoms relaxed under strains of about 1%, x along a and y in the plane of a and b): C₁₁ = 110, C₁₂ = 40.8, C₁₃ = 48.7, C₃₃ = 105, C₄₄ = 45.3, C₁₅ = 21.2.", "A polycrystal, by Hill's mean: bulk modulus 66.7 GPa, shear modulus 32.6 GPa, Young's modulus 84.2 GPa, Poisson's ratio 0.29."]}, "run_times": {"this_calculation": ["The learned potential PET-OMat, finite-difference Hessian to precondition DFT's relaxation, 5 runs (18 atoms): 10 to 12 s each on 4 vCPUs (AMD EPYC), summing to 55 s.", "VASP, MS2 relaxation in a fixed cell for the elastic constants, 5 runs (18 atoms, 108 k-points): from 89 s (1 step) to 19 min (9 steps) on 16 vCPUs, summing to 53 min.", "Together these used 14 vCPU-hours."]}}